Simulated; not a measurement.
{"formula": "ScZrCu4Ga2", "space_group": "P-6m2", "property": "relaxed structure and formation energy", "method": {"name": "r²SCAN", "program": "dft", "known_error": "On alloys and other crystals with few anions or none in our tests, it missed measured formation enthalpies by 0.05 eV per atom and volumes by 1.5% on average. Its competing phases and elements may have used any of our builds. Put on one zero, their energies agreed within 0.13 meV per atom in nine of ten, but about one magnetic run in fifty ended in another state."}, "notes": ["A learned potential took the relaxation's first steps, and DFT finished it. No distortion of lower symmetry was looked for, except any that an order of spins or orbitals brings, so the crystal may be unstable against one.", "The hull is built from a list of measured and predicted phases of these elements, in the same method. Most of those were relaxed by a learned potential and then loosely by DFT, which in a few left the potential's cell as it was.", "In our tests the cohesive energies of 22 transition metals missed by 0.4 eV per atom on average, and a compound carries its elements' errors in proportion.", "The states at the Fermi level are averaged over about 0.1 eV.", "A label such as Cu1 counts that element's sites, in the structure's order.", "Our list of phases has no other structure of this formula, so none was compared."], "structure": {"cell": {"a": 4.178, "c": 8.005}, "sites": [["Sc", "1a", 0, 0, 0], ["Zr", "1d", "1/3", "2/3", 0.5], ["Cu", "2g", 0, 0, 0.3365], ["Cu", "2h", "1/3", "2/3", 0.1606], ["Ga", "2i", "2/3", "1/3", 0.2631]], "relaxed_in": "r²SCAN", "before_relaxation": {"source": "a calculated one from the Open Quantum Materials Database", "space_group": "P-6m2", "cell": {"a": 4.194, "c": 8.06}, "sites": [["Sc", "1a", 0, 0, 0], ["Zr", "1d", "1/3", "2/3", 0.5], ["Cu", "2g", 0, 0, 0.3377], ["Cu", "2h", "1/3", "2/3", 0.1594], ["Ga", "2i", "2/3", "1/3", 0.2593]]}}, "values": {"formation_energy_eV_per_atom": -0.386, "energy_above_hull_meV_per_atom": 22, "cohesive_energy_eV_per_atom": 4.26, "band_gap_eV": 0.0, "states_at_fermi_level_per_eV_per_atom": 0.35, "unenhanced_sommerfeld_coefficient_mJ_per_K2_per_mol_of_atoms": 0.83, "density_g_per_cm3": 7.27, "volume_Å3_per_atom": 15.12, "magnetic_order": "none", "dimensions_of_bonding": 3, "is_polar": false, "nearest_neighbours_Å": {"Cu–Ga": 2.48, "Sc–Cu": 2.69, "Zr–Cu": 2.72}, "neighbours": {"Sc": "8 Cu (2 at 2.69 and 6 at 2.73 Å) and 6 Ga at 3.20 Å", "Zr": "8 Cu (2 at 2.72 and 6 at 2.74 Å) and 6 Ga at 3.07 Å", "Cu1": "3 Ga at 2.48 Å, 4 Cu (1 at 2.62 and 3 at 2.79 Å), 1 Sc at 2.69 Å and 3 Zr at 2.74 Å", "Cu2": "3 Ga at 2.55 Å, 4 Cu (1 at 2.57 and 3 at 2.79 Å), 1 Zr at 2.72 Å and 3 Sc at 2.73 Å", "Ga": "6 Cu (3 at 2.48 and 3 at 2.55 Å), 3 Zr at 3.07 Å and 3 Sc at 3.20 Å"}, "shortest_distances_of_other_pairs_Å": {"Ga–Ga": 3.79}, "lowest_mixture_of_other_formulas": [{"formula": "Zr6Cu16Ga7", "space_group": "Fm-3m", "share_of_atoms": 0.58, "formation_energy_eV_per_atom": -0.352, "structure_is_by_analogy": true}, {"formula": "ScCuGa", "space_group": "Imm2", "share_of_atoms": 0.315, "formation_energy_eV_per_atom": -0.561, "structure_is_from": "Alexandria"}, {"formula": "Sc2Cu7", "space_group": "C2/m", "share_of_atoms": 0.09, "formation_energy_eV_per_atom": -0.219, "structure_is_from": "our own calculations"}, {"formula": "ZrCuGa", "space_group": "P-6m2", "share_of_atoms": 0.015, "formation_energy_eV_per_atom": -0.512, "structure_is_by_analogy": true}], "energy_above_that_mixture_meV_per_atom": 22}, "notes_on_the_results": {"notes": ["The formation energy is relative to hcp Sc (ferromagnetic in r²SCAN, unlike the real metal; the moments lower that metal by about 40 meV per Sc atom), ω-Zr (lower in r²SCAN than its usual form), fcc Cu and α-Ga.", "No lower state came from starting with parallel or opposed spins."]}, "run_times": {"relaxation_and_ground_state": ["The learned potential PET-MAD, first guess at the structure, which DFT may not use (8 atoms): 13 s on 4 vCPUs (AMD EPYC).", "r²SCAN single point, 10 runs: from 10 s (8 atoms, 405 k-points, light settings) to 38 s (16 atoms, 243 k-points, spin-polarised, light settings) on 4 vCPUs (AMD EPYC), summing to 2.8 min.", "r²SCAN single point, 2 runs (16 atoms, spin-polarised, light settings): 21 s (250 k-points) and 29 s (300 k-points) on 16 vCPUs (AMD EPYC).", "r²SCAN relaxation (8 atoms, 405 k-points, 5 steps): 22 s on 4 vCPUs (AMD EPYC).", "r²SCAN single point with band energies (8 atoms, 500 k-points, bands at 158 k-points): 30 s on 4 vCPUs (AMD EPYC).", "Together these used 29 vCPU-minutes."]}}